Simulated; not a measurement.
{"formula": "Ba2LaCu3O7", "space_group": "Pmmm", "property": "altermagnetism and spin splitting", "method": {"name": "r²SCAN", "program": "dft", "known_error": "Its classing of a given order agreed with a second analysis for all 137 antiferromagnets in our tests, so it is as sure as the calculated order and structure."}, "notes": ["These values belong to the calculated collinear order, which may well not be the real one, and another order would have others.", "The remaining notes are on the crystal's structure and ground state.", "Without a U, r²SCAN can turn an insulating oxide or halide with moments into a metal.", "r²SCAN can give a metal moments that are too large, or that the real one lacks, and can choose the wrong order."], "caution": "The crystal's structure or ground state is in some doubt; see the notes after the results.", "structure": {"cell": {"a": 3.887, "b": 3.913, "c": 11.781}, "sites": [["Ba", "2q", 0, 0, 0.3214], ["La", "1a", 0, 0, 0], ["Cu", "1h", 0.5, 0.5, 0.5], ["Cu", "2t", 0.5, 0.5, 0.1566], ["O", "1d", 0.5, 0, 0.5], ["O", "2r", 0, 0.5, 0.1346], ["O", "2s", 0.5, 0, 0.1338], ["O", "2t", 0.5, 0.5, 0.3436]], "relaxed_in": "r²SCAN", "starting_structure": "a calculated one from the Materials Project"}, "values": {"is_altermagnet": false, "largest_spin_moment_within_a_sphere_μB": 0.43}, "ground_state": {"method": "r²SCAN", "program": "dft", "energy_above_hull_meV_per_atom": 5, "magnetic_order": "antiferromagnetic"}, "notes_on_the_results": {"notes": ["In the calculated order, spins are opposed in all of the Cu2–Cu2 pairs at 3.69 Å and in all at 3.89 Å. An element's sites are numbered as they come in the structure. The real crystal's pattern can be another.", "It isn't an altermagnet, since a translation takes one spin's atoms to the other's, which makes the two spins' bands the same at every k-point. None of the orders that were searched is one.", "The remaining notes are on the crystal's structure and ground state.", "Learned potentials relaxed some other structures of this formula and put them higher, and DFT didn't calculate them, so one may still be lower."]}}